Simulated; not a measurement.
{"formula": "Yb3Cu4Ge4", "space_group": "Immm", "property": "surface energy and work function", "of": {"face": "(0 0 1)", "terminations": ["YbGe2, with Yb at 1.78 Å beneath it as cut", "Yb, with 2 Cu at 0.55 Å beneath it as cut"]}, "method": {"name": "r²SCAN on a slab", "program": "dft", "known_error": "In our r²SCAN tests on four faces of Fe and Ni, work functions were 0.25 to 1.0 eV too low, and Fe's mean surface energy matched measurement; other magnets' are untested."}, "notes": ["The slab was started in the crystal's magnetic order, and no other was tried at the face.", "Its f electrons can settle in other orbitals than the crystal's, which isn't checked directly. In our tests that moved a metal's surface energy by about 0.1 J/m², and made an oxide's far too high.", "The surface stress is rough: in our test on one face of a metal, it went from 0.8 to 1.9 N/m with the mesh and the thickness.", "The moments are sizes, for each element's outermost atoms, however deep those lie. Each is within a sphere whose radius is about 0.4 of its atom's shortest bond, so a change in that bond at the face changes the value by that alone.", "The cut breaks 18.0 Yb–Ge (3.01 to 3.02 Å), 14.4 Yb–Cu (3.37 Å), 7.2 Cu–Ge (2.47 Å) and 3.6 Yb–Yb (3.56 Å) bonds per nm², for the two new faces together.", "The slab's two sides differ, so its energy and stress are their means, and any pair of numbers is in the order of the terminations.", "The slab is bare and stoichiometric. A learned potential (PET-OMat) chose its cut and starting positions, from which r²SCAN relaxed it, with its middle held. A reconstruction may have been missed, and no other thickness was tried.", "The values leave out spin–orbit coupling.", "The remaining notes are on the crystal's structure and ground state.", "r²SCAN binds trivalent Yb too weakly, by about 0.6 eV for each Yb atom beyond its usual error, and divalent YbCl₂ by 0.4, in our tests against measurement. It also puts Yb's filled 4f levels too high, which narrows the gap of a compound of divalent Yb or closes it."], "caution": "Some of these results are doubtful; see the notes after them.", "structure": {"cell": {"a": 4.177, "b": 6.644, "c": 13.774}, "sites": [["Yb", "2a", 0, 0, 0], ["Yb", "4j", 0.5, 0, 0.3707], ["Cu", "8l", 0, 0.3117, 0.3306], ["Ge", "4h", 0, 0.1881, 0.5], ["Ge", "4i", 0, 0, 0.2182]], "relaxed_in": "r²SCAN", "starting_structure": "a calculated one from the Materials Project", "slab": {"atoms": 22, "thickness_A": 13.8, "surface_cell": {"a": 4.18, "b": 6.64, "gamma": 90.0}}}, "values": {"mean_surface_energy_J_per_m2": 1.28, "work_function_eV": [3.95, 2.72], "mean_tensile_surface_stress_averaged_over_directions_N_per_m": 0.6, "outer_atoms_move_out_from_slab_middle_A": [{"Ge": -0.02, "Yb": 0.01}, {"Yb": -0.01}], "moment_within_spheres_of_topmost_atoms_μB": [{"Yb": 0.01}, {"Yb": 0.0}], "their_moment_within_spheres_in_the_crystal_μB": [{"Yb": 0.34}, {"Yb": 0.3}]}, "ground_state": {"method": "r²SCAN", "program": "dft", "energy_above_hull_meV_per_atom": 6, "magnetic_order": "ferromagnetic", "kind_of_order_is_decided_in_this_method": false}, "notes_on_the_results": {"notes": ["Another cut of this face, which the learned potential puts about as low or lower, wasn't calculated to the end or failed a check.", "The remaining notes are on the crystal's structure and ground state.", "The magnetic order is undecided, since the lowest states are too close to rank with confidence. DFT often gives a metal weak moments that the real one lacks, so this one's may not be real.", "Spin–orbit coupling takes the ground state's density of states at the Fermi level from 1.28 to 1.62 per eV per atom. So large a change may come from a sharp peak, and is then unreliable."]}, "run_times": {"this_property": ["The learned potential PET-OMat, first guess at the structure, which DFT may not use (11 atoms): 6 s on 4 vCPUs (AMD EPYC).", "The learned potential PET-OMat, screening and relaxations of candidate slabs, 3 runs (at most 96 atoms): from 39 s (1 face) to 4.9 min (13 faces) on 16 vCPUs, summing to 6.8 min.", "r²SCAN relaxation in a fixed cell, 2 runs (spin-polarised, cell with vacuum): 3.0 min (22 atoms, 54 k-points, 5 steps) and 4.2 min (55 atoms, 20 k-points, 6 steps) on 16 vCPUs.", "r²SCAN single point, 4 runs (spin-polarised): from 72 s (11 atoms, 1,092 k-points) to 9.3 min (55 atoms, 42 k-points, cell with vacuum) on 16 vCPUs, summing to 19 min.", "r²SCAN relaxation in a fixed cell, with its SCF unconverged, 3 runs (spin-polarised, cell with vacuum): from 52 min to 1.7 h (both of those: 55 atoms, 18 k-points) on 16 vCPUs (Intel Xeon), summing to 3.9 h.", "r²SCAN relaxation in a fixed cell, out of memory (55 atoms, 18 k-points, spin-polarised, cell with vacuum): 4 s on 32 vCPUs (Intel Xeon).", "r²SCAN relaxation in a fixed cell, unfinished (44 atoms, 25 k-points, spin-polarised, cell with vacuum): 5.0 h on 32 vCPUs (Intel Xeon).", "Together these used 231 vCPU-hours.", "These runs were for 4 cuts of its faces together."]}}